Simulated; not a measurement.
{"formula": "Mn5Pd6Ga", "space_group": "Immm", "property": "electric field gradients and quadrupole couplings", "method": {"name": "r²SCAN", "program": "our DFT code", "known_error": "In our tests on 74 crystals, none a known magnet or with a U, 83 quadrupole couplings lay typically 10% from the measured ones, but small ones can be far off, and in four salts with nearly degenerate d orbitals Fe's Mössbauer splittings were mostly 1.6 to 3 times too large."}, "notes": ["The gradients are for atoms at rest. Vzz is the tensor's principal value of largest size. A coupling is the size of eQVzz/h, for the isotope's tabulated quadrupole moment Q (Stone, IAEA, INDC(NDS)-0833, 2021). A site's number counts its element's sites in the structure's order.", "The gradients are those of the magnetic state, whose order, uneven filling of the orbitals or slight distortion can give a site a gradient or an asymmetry that the structure's symmetry forbids. Where it makes a site's atoms differ, the largest is given. An NQR line leaves out the hyperfine field of that order, which would split it.", "The remaining notes are on the crystal's structure and ground state.", "r²SCAN can give a metal moments that are too large, or that the real one lacks, and can choose the wrong order.", "r²SCAN's large moments on Mn made several metals' volumes over 5% too large in our tests."], "caution": "Some of these results are doubtful; see the notes after them.", "values": {"sites": {"Mn1": {"Vzz_1e21_V_per_m2": -0.83, "asymmetry": 0.28, "isotope": "55Mn", "quadrupole_coupling_size_MHz": 6.62, "highest_NQR_line_MHz": 1.96}, "Mn2": {"Vzz_1e21_V_per_m2": -1.5, "asymmetry": 0.07, "isotope": "55Mn", "quadrupole_coupling_size_MHz": 12.0, "highest_NQR_line_MHz": 3.59}, "Mn3": {"Vzz_1e21_V_per_m2": -1.16, "asymmetry": 0.08, "isotope": "55Mn", "quadrupole_coupling_size_MHz": 9.29, "highest_NQR_line_MHz": 2.78}, "Pd1": {"Vzz_1e21_V_per_m2": 3.56, "asymmetry": 0.19, "isotope": "105Pd", "quadrupole_coupling_size_MHz": 56.8, "highest_NQR_line_MHz": 16.9}, "Pd2": {"Vzz_1e21_V_per_m2": 3.58, "asymmetry": 0.04, "isotope": "105Pd", "quadrupole_coupling_size_MHz": 57.2, "highest_NQR_line_MHz": 17.2}, "Ga": {"Vzz_1e21_V_per_m2": -0.3, "asymmetry": 0.44, "Vzz_axis": "along b", "isotope": "69Ga", "quadrupole_coupling_size_MHz": 1.25, "highest_NQR_line_MHz": 0.643}}}, "structure": {"cell": {"a": 4.051, "b": 7.158, "c": 12.166}, "sites": [["Mn", "2a", 0, 0, 0], ["Mn", "4i", 0, 0, 0.3256], ["Mn", "4j", 0.5, 0, 0.1624], ["Pd", "4h", 0, 0.2385, 0.5], ["Pd", "8l", 0, 0.2553, 0.1657], ["Ga", "2d", 0.5, 0, 0.5]], "relaxed_in": "r²SCAN", "starting_structure": "a calculated one from the Alexandria database"}, "ground_state": {"method": "r²SCAN", "program": "our DFT code", "energy_above_hull_meV_per_atom": 19, "magnetic_order": "antiferromagnetic"}, "notes_on_the_results": {"notes": ["At Ga, a coarser mesh of k-points changes the gradient by 8%.", "By Löwdin's projections, Ga's p orbital along the axis of Vzz holds 0.89 electrons, and the two across it 0.90 each on average. These counts move charge from anions to cations, so they compare only between sites with like neighbours, and to about 0.03 electron. In our tests an imbalance of under 0.2 electron followed the gradient poorly.", "The gradient at Pd1 and Pd2 is what is left of large parts that cancel. In our repeats of gradients over 0.3 × 10²¹ V/m² that passed our other checks, our DFT code's and VASP's sizes differed by over a quarter at 3 of 36 sites of Pd and 12 of 55 of Pt.", "At Mn1, Mn2, Mn3, Pd1 and Pd2, a coarser mesh of k-points may change the gradient by up to a quarter, or by 0.04 × 10²¹ V/m² where it is small.", "The remaining notes are on the crystal's structure and ground state.", "The crystal's relaxation moved far from the starting structure."]}, "run_times": {"this_property": ["Our DFT code, r²SCAN single point with electric field gradients, 2 runs (24 atoms, spin-polarised): 72 s (240 k-points) and 1.7 min (560 k-points) on 16 vCPUs (Intel Xeon).", "Our DFT code, r²SCAN single point (24 atoms, 240 k-points, spin-polarised): 80 s on 16 vCPUs (Intel Xeon).", "Together these used 67 vCPU-minutes."]}}